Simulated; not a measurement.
{"formula": "Na3ErV2O8", "space_group": "P2_1/c", "property": "band gap", "method": {"name": "HSE06, without phonons or spin–orbit coupling", "program": "our DFT code"}, "notes": ["Real 4f levels can lie within the gap, and absorb light below it.", "Coordinates of k are in the reciprocal axes of the conventional cell.", "The remaining notes are on the crystal's structure and ground state.", "Er is calculated as trivalent, with its 4f electrons held in the core, so their moment and levels are left out. Its PAW file is pslibrary's, regenerated with an added f projector that was set by agreement with VASP."], "values": {"band_gap_eV": 5.27, "gap_type": "indirect", "valence_top_at": "zone-boundary point k = (0.5, 0, 0)", "conduction_bottom_at": "Γ", "least_direct_gap_eV": 5.32, "least_direct_gap_at": "Γ"}, "structure": {"cell": {"a": 5.466, "b": 9.702, "c": 8.77, "beta": 125.48}, "sites": [["Na", "2a", 0, 0, 0], ["Na", "4e", 0.3013, 0.1416, 0.793], ["Er", "2d", 0.5, 0, 0.5], ["V", "4e", 0.2063, 0.6824, 0.2227], ["O", "4e", 0.1373, 0.1309, 0.4705], ["O", "4e", 0.1957, 0.6418, 0.758], ["O", "4e", 0.2658, 0.5986, 0.4064], ["O", "4e", 0.4897, 0.6379, 0.199]], "relaxed_in": "r²SCAN", "starting_structure": "a calculated one from the Materials Project"}, "ground_state": {"method": "r²SCAN", "program": "our DFT code", "energy_above_hull_meV_per_atom": 0, "band_gap_eV": 4.03, "magnetic_order_without_4f_moments": "none"}, "notes_on_the_results": {"on_the_method": {"known_error": "In our tests on 35 oxides of early transition metals to which it gave over 4 eV, HSE06's gap was always wider than the measured one, mostly an edge of absorption, by 1.0 eV on average."}}, "run_times": {"this_property": ["Our DFT code, HSE06 single point with band energies (28 atoms, 20 k-points, bands at 6 k-points): 3.8 min on 16 vCPUs (AMD EPYC)."]}}